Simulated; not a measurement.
{"formula": "Sn4Bi2Sb", "space_group": "R-3m", "property": "electric field gradients and quadrupole couplings", "method": {"name": "r²SCAN+rVV10", "program": "dft", "known_error": "In our tests on 74 crystals, 83 quadrupole couplings of various elements lay typically 10% from the measured ones, and within 25% four times in five, though small ones can be far off."}, "notes": ["The gradients are for atoms at rest. Vzz is the tensor's principal value of largest size. A coupling is the size of eQVzz/h, for the isotope's tabulated quadrupole moment Q (Stone, IAEA, INDC(NDS)-0833, 2021, and for Bi arXiv:2503.19488). A site's number counts its element's sites in the structure's order. The gradients are calculated with harder PAW data than usual, which can change the gradients at elements other than Bi by about a tenth.", "Spin–orbit coupling is left out, which can move the gradients at and beside Sn, Bi and Sb. In our tests it moved some heavy elements' by next to nothing, and Bi's in Bi₂Se₃ by over half."], "caution": "Some of these results are doubtful; see the notes after them.", "values": {"sites": {"Sn1": {"Vzz_1e21_V_per_m2": -1.65, "asymmetry": 0.0}, "Sn2": {"Vzz_1e21_V_per_m2": null}, "Bi": {"Vzz_1e21_V_per_m2": 1.48, "asymmetry": 0.0, "Vzz_axis": "along c", "isotope": "209Bi", "quadrupole_coupling_size_MHz": 15.1, "highest_NQR_line_MHz": 2.51}, "Sb": {"Vzz_1e21_V_per_m2": null}}}, "structure": {"cell": {"a": 4.39, "c": 37.988}, "sites": [["Sn", "6c", 0, 0, 0.142], ["Sn", "6c", 0, 0, 0.2888], ["Bi", "6c", 0, 0, 0.4307], ["Sb", "3a", 0, 0, 0]], "relaxed_in": "r²SCAN+rVV10", "starting_structure": "a calculated one from the Open Quantum Materials Database"}, "ground_state": {"method": "r²SCAN+rVV10", "program": "dft", "energy_above_hull_meV_per_atom": 53, "magnetic_order": "none"}, "notes_on_the_results": {"notes": ["In 10²¹ V/m², Vzz comes out as −0.01 (asymmetry 0.00) at Sn2 and +0.37 (asymmetry 0.00) at Sb. That isn't given as a value, since it changes much with the k-points.", "At Bi, a coarser mesh of k-points changes the gradient by 9%.", "By Löwdin's projections, Bi's p orbital along the axis of Vzz holds 1.07 electrons, and the two across it 1.07 each on average. These counts move charge from anions to cations, so they compare only between sites with like neighbours, and to about 0.03 electron. In our tests an imbalance of under 0.2 electron followed the gradient poorly.", "At Sn1, a coarser mesh of k-points may change the gradient by up to a quarter, or by 0.04 × 10²¹ V/m² where it is small."]}, "run_times": {"this_property": ["r²SCAN+rVV10 single point with electric field gradients, 2 runs (7 atoms, 800 eV cutoff): 22 s (1,024 k-points) and 37 s (2,000 k-points) on 16 vCPUs (AMD EPYC).", "r²SCAN+rVV10 single point (7 atoms, 432 k-points): 20 s on 4 vCPUs (AMD EPYC).", "Together these used 17 vCPU-minutes."]}}